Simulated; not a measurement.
{"subject": "A step of wet etching: the Si–F bond of Si(SiH₃)₃–F, attacked in water by water, with no further water molecules", "context": "The cluster is a free molecule that stands for one site of silicon after a halogen's etch, with no lattice to hold it. The etchant is met in rinses and every aqueous bath. Clusters and etchants are crossed systematically, so this needn't be a workable etch, and one step's rate isn't a film's etch rate.", "cluster_smiles": "[SiH3][Si:1]([SiH3])([SiH3])[F:2]", "etchant_smiles": "[OH2:3]", "numbered_atoms": "1 is the centre, 2 leaves it, and 3 or an atom like it attacks. Protons on N, O, S and halogens are free to move, so the names are of the starting forms.", "total_charge": 0, "method": {"search": "A learned potential (OrbMol-v2), with a correction for the solvent that we fitted to DFT, searched at random for the complexes, intermediates and saddles, with protons passing directly or by way of the other molecules. It kept only paths on which the named etchant breaks the named bond, though a water may bind the centre too, and which leave the cluster's other bonds whole. So an attack by another of the molecules, on another bond or on a capping group may be faster. Most of that search ran on a quicker network that we taught to copy the potential, which then refined the lowest. All structures are closed shells, so no path by way of radicals, or of the solid's own electrons and holes, was searched.", "structures_and_vibrations": "B3LYP-D4 in PySCF, in a C-PCM continuum of water with SMD's radii (but at least 2 Å for metals), then converged the lowest candidates, followed each saddle downhill to both its ends by relaxations in short steps, and gave the vibrations, by differences of its forces. Its basis is def2-SVP on H to F, and def2-TZVP on heavier atoms without the main groups' f functions, with diffuse functions on N, chalcogens and halogens. Every structure, vibration and energy here is from DFT or beyond. ", "energies": "Final energies are single points by PySCF, in the def2-TZVPD basis with density fitting, in SMD's continuum of water at 25 °C, with SMD18's radii for Br and I and at least 2 Å for each metal. Elements past Kr have def2's scalar-relativistic core potentials, and there is no other relativity, no spin–orbit coupling and no counterpoise correction. The second continuum is C-PCM, with 1.2 times the van der Waals radii (1.32 Å for H, and at least 2.4 Å for metals) and no surface tensions. The values in a vacuum are on the same structures. There most ions with two or more negative charges don't bind their last electrons, which only the basis holds in. CCSD(T) is a composite estimate of its basis limit in a vacuum, with ωB97M-V's solvation energy added: Hartree–Fock in quadruple zeta, MP2's correlation extrapolated from triple and quadruple zeta (both by PySCF), and Psi4's DLPNO-CCSD(T) less its local MP2 in triple zeta, with its normal cut-offs, but for a tight one on pairs and looser ones on triples. The bases are jun-cc-pV(n+d)Z for H, B to F and Al to Cl, cc-pwCVnZ for the d block, and aug-cc-pwCVnZ less its highest diffuse shell for the heavier p block, with core potentials from Cu on. The d block's outer cores and the heavier p block's d shells are correlated, and other cores are frozen. On 14 small reactions of ours, the local approximation was 0.014 eV (0.6% of their mean size) from canonical CCSD(T) on average, and at most 0.04 eV (3%), and bound every complex a little too weakly.", "charges_and_bond_orders": "Charges, Wiberg's bond orders (both in intrinsic atomic orbitals) and frontier levels are ωB97M-V's in SMD. Atoms are numbered by their lines in that point's own structure, and angles are in degrees.", "free_energies": "A free energy adds to each method's energy the zero-point and thermal terms of a rigid rotor and harmonic oscillator, with Grimme's free-rotor entropy for soft modes, at 1 mol/L. Each state is the lowest arrangement that was found for it, with no symmetry number or entropy of conformers, so values are for one bond. Changes of conformer and of hydrogen bonds, the moves of protons away from an intermediate's centre or within the reactants' and products' complexes, and a metal's uptake of water are all taken to be fast.", "barriers_and_rates": "The barrier is the largest rise in free energy along the path, from the separate reactants, their complex, or any intermediate that is reached before that rise's top. B3LYP-D4, with estimated thermal terms, judges which minima off the path are so reached. But where such a minimum seemed deep enough to raise the barrier, and its way in lay within about 30 kJ/mol of that top, ωB97M-V at 25 °C settles it for all methods. Every method's barrier is along the path that is lowest by ωB97M-V, which needn't be its own lowest. Rates are Eyring's, with no tunnelling or recrossing. The continuum is that of pure water at 25 °C at every temperature, which is a rough stand-in for a hot or concentrated bath, and its own entropy is counted in the energy. Bringing molecules together costs a gas's entropy here, so a barrier from the separate reactants probably grows too fast with temperature, by roughly 15 kJ/mol in 100 K, and these rates give no reliable activation energy."}, "known_errors": "These calculations missed their check against measurements, in every method. On 31 measured rates of molecules in water, ωB97M-V's barriers are 13 kJ/mol (17%) off on average, which is over a hundredfold in rate. It orders 49 of 53 clearly different pairs of molecules' rates rightly, but its differences are about as far off as the measured ones are large. Against 19 etch rates of Si, Ge and their compounds, each taken as one site's barrier, it's 27 kJ/mol (30%) off, and orders only 16 of 21 clear pairs rightly, so it doesn't predict selectivities. Its 22 activation energies are 30 kJ/mol (51%) too low on average. No molecule tested an oxidation, fluoride's attack on Si, or any bond of Si or Ge but Si–O, and nothing tested HfO₂, ZrO₂, a low-k film or any III–V compound but AlN. In our own tests, three new searches in place of the one, with an earlier and less thorough way of following them up, moved 102 barriers by 4 kJ/mol (6%) on average, 13 of them by over 10, and by at most 26. Converging and vibrating the structures again in a triple-zeta basis on every atom moved 21 smaller cases' barriers by 1.2 kJ/mol (1.4%) on average, and by at most 4. The forces leave out the grid's response. Adding it, on a finer grid, moved 34 structures' free energies by 0.3 kJ/mol on average (0.4% of a typical barrier), and by at most 3.", "separate_reactants": {"about": "The zero of every level is the cluster alone at 1 mol/L, and the etchant together with its waters at 55.3 mol/L, each in the continuum.", "cluster": {"centre": "Si2", "centre's_charge": 0.55, "centre's_neighbours": [{"atoms": "Si2–F1", "group": "F, which leaves", "length_ang": 1.655, "bond_order": 0.59, "charge": -0.59, "hydrogen_bonds_accepted": 0}, {"atoms": "Si2–Si3", "group": "SiH₃", "length_ang": 2.353, "bond_order": 0.97, "charge": 0.38, "angle_from_the_leaving_atom": 108}, {"atoms": "Si2–Si4", "group": "SiH₃", "length_ang": 2.353, "bond_order": 0.97, "charge": 0.38, "angle_from_the_leaving_atom": 108}, {"atoms": "Si2–Si5", "group": "SiH₃", "length_ang": 2.353, "bond_order": 0.97, "charge": 0.38, "angle_from_the_leaving_atom": 108}], "highest_filled_eV": -9.659, "lowest_empty_eV": 0.557}, "etchant_with_its_waters": {"molecules": "H₂O", "highest_filled_eV": -11.678}}, "mechanism": "direct: no adduct of the new group was found to lie on the path", "lowest_path_found": [{"point": "the reactants' complex", "molecules": "Si₄H₉F + H₂O", "free_energy_at_25_C_kJ_per_mol": {"ωB97M-V": 12.1, "PBE0-D3(BJ)": 17.6, "r²SCAN-D4": 15.6, "LC-ωPBE-D3(BJ)": 15.0, "CCSD(T)": 17.5, "ωB97M-V in C-PCM": 10.7}, "energy_without_thermal_terms_by_ωB97M-V_kJ_per_mol": -19.6, "centre": "Si2", "centre's_charge": 0.54, "centre's_neighbours": [{"atoms": "Si2–F5", "group": "F, which leaves", "length_ang": 1.67, "bond_order": 0.56, "charge": -0.61, "hydrogen_bonds_accepted": 0}, {"atoms": "Si2–Si1", "group": "SiH₃", "length_ang": 2.355, "bond_order": 0.97, "charge": 0.39, "angle_from_the_leaving_atom": 105}, {"atoms": "Si2–Si3", "group": "SiH₃", "length_ang": 2.353, "bond_order": 0.97, "charge": 0.39, "angle_from_the_leaving_atom": 105}, {"atoms": "Si2–Si4", "group": "SiH₃", "length_ang": 2.355, "bond_order": 0.97, "charge": 0.39, "angle_from_the_leaving_atom": 105}]}, {"point": "saddle 1", "what": "Between the two ends of its descents, Si2–O6 forms, Si2–F5 breaks and H17 moves from O6 to F5.", "unstable_mode_per_cm": "266i", "that_mode_mostly_changes": ["F5–H17", "Si2–F5"], "free_energy_at_25_C_kJ_per_mol": {"ωB97M-V": 126.9, "PBE0-D3(BJ)": 130.2, "r²SCAN-D4": 126.6, "LC-ωPBE-D3(BJ)": 129.3, "CCSD(T)": 140.7, "ωB97M-V in C-PCM": 130.6}, "energy_without_thermal_terms_by_ωB97M-V_kJ_per_mol": 91.7, "centre": "Si2", "centre's_charge": 0.52, "centre's_neighbours": [{"atoms": "Si2–F5", "group": "F, which leaves", "length_ang": 2.19, "bond_order": 0.18, "charge": -0.73, "hydrogen_bonds_accepted": 0}, {"atoms": "Si2–Si1", "group": "SiH₃", "length_ang": 2.338, "bond_order": 0.97, "charge": 0.42, "angle_from_the_leaving_atom": 81}, {"atoms": "Si2–Si3", "group": "SiH₃", "length_ang": 2.34, "bond_order": 0.96, "charge": 0.41, "angle_from_the_leaving_atom": 80}, {"atoms": "Si2–Si4", "group": "SiH₃", "length_ang": 2.375, "bond_order": 0.93, "charge": 0.32, "angle_from_the_leaving_atom": 166}, {"atoms": "Si2–O6", "group": "OH₂", "length_ang": 1.839, "bond_order": 0.51, "charge": -0.66, "hydrogen_bonds_accepted": 0, "angle_from_the_leaving_atom": 69}], "other_changing_bonds": [{"atoms": "F5–H17", "length_ang": 1.62, "bond_order": 0.11}]}, {"point": "the products' complex", "molecules": "Si₄H₁₀O + HF", "free_energy_at_25_C_kJ_per_mol": {"ωB97M-V": 36.5, "PBE0-D3(BJ)": 30.1, "r²SCAN-D4": 33.6, "LC-ωPBE-D3(BJ)": 33.3, "CCSD(T)": 37.3, "ωB97M-V in C-PCM": 32.6}, "energy_without_thermal_terms_by_ωB97M-V_kJ_per_mol": 10.1, "centre": "Si2", "centre's_charge": 0.48, "centre's_neighbours": [{"atoms": "Si2–F5", "group": "FH, which leaves", "length_ang": 3.795, "bond_order": 0, "charge": -0.57, "hydrogen_bonds_accepted": 0}, {"atoms": "Si2–Si1", "group": "SiH₃", "length_ang": 2.349, "bond_order": 0.98, "charge": 0.4}, {"atoms": "Si2–Si3", "group": "SiH₃", "length_ang": 2.353, "bond_order": 0.96, "charge": 0.38}, {"atoms": "Si2–Si4", "group": "SiH₃", "length_ang": 2.353, "bond_order": 0.96, "charge": 0.38}, {"atoms": "Si2–O6", "group": "OH", "length_ang": 1.703, "bond_order": 0.69, "charge": -0.83, "hydrogen_bonds_accepted": 1}]}], "barrier": {"at_25_C_kJ_per_mol": {"ωB97M-V": 126.9, "PBE0-D3(BJ)": 130.2, "r²SCAN-D4": 126.6, "LC-ωPBE-D3(BJ)": 129.3, "CCSD(T)": 140.7, "ωB97M-V in C-PCM": 130.6}, "range_over_the_methods_kJ_per_mol": 14.1, "that_range_as_percent_of_ωB97M-V's_barrier": 11, "by_ωB97M-V_it_runs": "from the separate reactants to saddle 1", "its_parts_by_ωB97M-V_kJ_per_mol": {"energy_in_a_vacuum": 118.2, "the_continuum": -26.5, "zero_point_energy": 8.5, "thermal_enthalpy": -3.7, "minus_T_times_entropy": 30.3}, "the_same_rise_by_the_structures'_B3LYP-D4_kJ_per_mol": 131.4}, "rates": [{"celsius": 25, "barrier_by_ωB97M-V_kJ_per_mol": 126.9, "log10_of_the_rate_per_second_in_pure_water": {"ωB97M-V": -9.4, "PBE0-D3(BJ)": -10.0, "r²SCAN-D4": -9.4, "LC-ωPBE-D3(BJ)": -9.9, "CCSD(T)": -11.8, "ωB97M-V in C-PCM": -10.1}}, {"celsius": 80, "barrier_by_ωB97M-V_kJ_per_mol": 132.3, "log10_of_the_rate_per_second_in_pure_water": {"ωB97M-V": -6.7, "PBE0-D3(BJ)": -7.2, "r²SCAN-D4": -6.7, "LC-ωPBE-D3(BJ)": -7.1, "CCSD(T)": -8.7, "ωB97M-V in C-PCM": -7.3}}, {"celsius": 160, "barrier_by_ωB97M-V_kJ_per_mol": 140.1, "log10_of_the_rate_per_second_in_pure_water": {"ωB97M-V": -3.9, "PBE0-D3(BJ)": -4.3, "r²SCAN-D4": -3.9, "LC-ωPBE-D3(BJ)": -4.2, "CCSD(T)": -5.6, "ωB97M-V in C-PCM": -4.4}}], "net_reaction": {"about": "That bond's reaction with the neutral reagent, between separate molecules in the continuum with no explicit water, each at 1 mol/L but for water, which is pure. Against eight measured equilibria, ωB97M-V's net reactions are 28 kJ/mol (109%) too favourable for the four in which HF replaces a borate's OH, and 6 (47%) off on average for the rest. Against the NBS tables (Wagman et al., J. Phys. Chem. Ref. Data 11, Suppl. 2, 1982), ωB97M-V in SMD hydrates a lone HF 14 kJ/mol (43%) too weakly, and a water 4 kJ/mol (16%) too strongly, which by itself makes the side with HF too high.", "smiles": "F[Si]([SiH3])([SiH3])[SiH3] + O >> F + O[Si]([SiH3])([SiH3])[SiH3]", "free_energy_at_25_C_kJ_per_mol": {"ωB97M-V": 31.5, "PBE0-D3(BJ)": 28.7, "r²SCAN-D4": 32.1, "LC-ωPBE-D3(BJ)": 29.7, "CCSD(T)": 30.8, "ωB97M-V in C-PCM": 28.6}, "energy_without_thermal_terms_by_ωB97M-V_kJ_per_mol": 39.8}, "starts_in_the_search": 18626, "series": ["Si–F, with H or SiH₃ on the centre, in which what changes is the number of SiH₃ groups on the centre", "Si(SiH₃)₃–F with each etchant"], "structures_ang": {"the separate cluster": ["F -0.665 1.652 -1.387", "Si -0.177 0.442 -0.370", "Si -0.262 -1.583 -1.567", "Si 2.020 0.928 0.317", "Si -1.659 0.408 1.457", "H 0.639 -1.534 -2.748", "H 0.185 -2.668 -0.656", "H -1.647 -1.870 -2.024", "H 2.937 0.975 -0.852", "H 2.462 -0.149 1.241", "H 2.073 2.232 1.028", "H -1.228 -0.676 2.378", "H -1.630 1.705 2.182", "H -3.047 0.138 1.001"], "the reactants' complex": ["Si -0.129 1.119 -2.025", "Si 0.397 0.822 0.251", "Si -1.485 0.507 1.628", "Si 2.102 -0.762 0.611", "F 1.059 2.279 0.727", "O -0.685 -1.612 -0.578", "H 0.029 2.553 -2.392", "H 0.774 0.315 -2.890", "H -1.532 0.717 -2.307", "H -2.727 0.423 0.816", "H -1.357 -0.737 2.430", "H -1.623 1.652 2.570", "H 2.654 -1.253 -0.678", "H 1.592 -1.927 1.380", "H 3.211 -0.140 1.386", "H -1.562 -1.615 -0.991", "H -0.716 -2.340 0.062"], "saddle 1": ["Si -0.157 2.221 -0.712", "Si 0.078 -0.038 -0.160", "Si 1.590 -0.681 1.506", "Si -2.068 -0.749 0.570", "F 1.962 0.260 -1.236", "O 0.132 -1.073 -1.679", "H 1.005 3.015 -0.239", "H -1.394 2.795 -0.114", "H -0.261 2.332 -2.191", "H 2.581 0.391 1.775", "H 0.889 -1.004 2.779", "H 2.302 -1.903 1.046", "H -2.145 -2.209 0.864", "H -2.362 -0.019 1.835", "H -3.156 -0.431 -0.398", "H -0.070 -2.028 -1.678", "H 1.073 -0.878 -1.971"], "the products' complex": ["Si 0.331 -1.325 1.705", "Si -0.007 0.098 -0.132", "Si 2.009 0.452 -1.293", "Si -1.641 -0.785 -1.577", "F -1.080 2.097 2.910", "O -0.560 1.567 0.531", "H 1.346 -0.758 2.631", "H -0.938 -1.538 2.449", "H 0.818 -2.631 1.190", "H 2.463 -0.839 -1.872", "H 3.061 0.970 -0.378", "H 1.810 1.430 -2.395", "H -1.914 0.160 -2.692", "H -1.147 -2.067 -2.143", "H -2.910 -1.036 -0.843", "H -0.881 1.899 1.974", "H -0.763 2.306 -0.065"]}, "run_times": ["search by a learned potential (OrbMol-v2) plus a model of solvation, 3 runs (14 to 17 atoms): 19 to 1,400 s each on 16 vCPUs (AMD EPYC).", "convergence of saddles, with the descents to their ends, by B3LYP-D4 in C-PCM water, in PySCF (17 atoms): 218 s on 8 vCPUs (Intel Xeon).", "relaxation of the lowest candidates by B3LYP-D4 in C-PCM water, in PySCF, 2 runs (17 atoms): 64 to 375 s each on 8 vCPUs (AMD EPYC, Intel Xeon).", "vibrations by B3LYP-D4 in C-PCM water, in PySCF, 5 runs (14 to 17 atoms): 125 to 276 s each on 16 vCPUs (AMD EPYC).", "relaxation of the lowest candidates by B3LYP-D4 in C-PCM water, in PySCF, 4 runs (2 to 15 atoms): 12 to 36 s each on 4 vCPUs (AMD EPYC).", "search by a learned potential (OrbMol-v2) plus a model of solvation, 2 runs (2 to 3 atoms): 10 to 11 s each on 4 vCPUs (AMD EPYC).", "vibrations by B3LYP-D4 in C-PCM water, in PySCF, 2 runs (2 to 3 atoms): 7 s each on 4 vCPUs (AMD EPYC).", "def2-TZVPD single points in PySCF, in four functionals in SMD water, and in ωB97M-V also in C-PCM and a vacuum, 7 runs (2 to 17 atoms): 11 to 281 s each on 4 vCPUs (AMD EPYC, Intel Xeon)."]}